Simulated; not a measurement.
{"formula": "Y2Ag3Sn", "space_group": "Fmmm", "property": "plasma frequency and Fermi velocity", "method": {"name": "r²SCAN", "program": "The DFT code and BoltzTraP2 26.3.1", "known_error": "In our tests on 28 metals, its plasma frequencies missed the measured ones by 13% in the median and were mostly too high, most of all in the magnets Fe and FeSn, at 1.7 and 2.6 times the measured."}, "notes": ["BoltzTraP2 interpolated the bands from 2346 irreducible k-points. The sums over the Fermi surface are at 300 K, without spin–orbit coupling. The plasma frequency is Drude's, unscreened. All electrons are taken to have one mean free path λ, which isn't calculated. Correlations that make electrons heavier are left out."], "structure": {"cell": {"a": 7.058, "b": 9.466, "c": 16.454}, "sites": [["Y", "8f", 0.25, 0.25, 0.25], ["Y", "8g", 0.2407, 0, 0], ["Ag", "8i", 0, 0, 0.1667], ["Ag", "16m", 0, 0.248, 0.0825], ["Sn", "8i", 0, 0, 0.3353]], "relaxed_in": "r²SCAN", "starting_structure": "a calculated one from the Alexandria database"}, "values": {"plasma_frequency_eV": 3.18, "rms_fermi_velocity_1e5_m_per_s": 3.96, "resistivity_times_mean_free_path_1e-16_ohm_m2": 21.3, "lowest_plasma_frequency_eV": 3.09, "highest_plasma_frequency_eV": 3.26, "resistivity_times_mean_free_path_along_best_axis_1e-16_ohm_m2": 18.7, "resistivity_times_mean_free_path_along_worst_axis_1e-16_ohm_m2": 23.0}, "ground_state": {"method": "r²SCAN", "program": "dft", "energy_above_hull_meV_per_atom": 76, "magnetic_order": "none"}, "notes_on_the_results": {"notes": ["The plasma frequency is 3.26 eV along c, 3.19 along a and 3.09 along b, with a root mean square of 3.18. On their own k-mesh, these sums have 0.56 states per eV and atom at the Fermi level.", "The resistivity times λ is 18.7 × 10⁻¹⁶ Ω m² along a, 22.9 along b and 23.0 along c, with a harmonic mean of 21.3."]}, "run_times": {"this_property": ["r²SCAN single point with band energies, 11 runs (12 atoms, 189 k-points): from 22 s (bands at 143 k-points) to 79 s (bands at 782 k-points) on 16 vCPUs (Intel Xeon), summing to 9.7 min.", "BoltzTraP2, band interpolation and Boltzmann transport, 5 runs (12 atoms, 9 bands): from 3 s (56 irreducible k-points) to 32 s (2,346 irreducible k-points) on 4 vCPUs (AMD EPYC), summing to 49 s.", "Together these used 2.6 vCPU-hours."]}}